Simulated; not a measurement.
{"formula": "HfV2", "space_group": "Fd-3m", "property": "relaxed structure and ground state", "method": {"name": "vdW-DF-cx", "program": "VASP 6.6.1", "in_general": "The crystal is relaxed with density functional theory in VASP, a plane-wave PAW code, using vdW-DF-cx, a nonlocal van der Waals functional, with spin. DFT starts from a learned potential's guess (PET-MAD or PET-OMat) where that lies near the starting structure, and from the starting structure too where the guess goes far. A few collinear magnetic orders are tried wherever a moment survives, and the relaxation keeps the starting symmetry unless such an order lowers it. All this is at 0 K, for perfectly ordered crystals, without zero-point energy, spin–orbit coupling or a Hubbard U. VASP gives the energies, forces and stresses, and our own optimiser moves the atoms and the cell, with the stress corrected for the finite cutoff."}, "values": {"volume_Å3_per_atom": 15.71, "density_g_per_cm3": 9.88, "formation_energy_eV_per_atom": 0.033, "band_gap_eV": 0.0, "magnetic_order": "none"}, "structure": {"origin_choice": 2, "cell": {"a": 7.224}, "sites": [["Hf", "8a", 0.125, 0.125, 0.125], ["V", "16d", 0.5, 0.5, 0.5]], "relaxed_in": "vdW-DF-cx", "starting_structure": "a measured one from the Crystallography Open Database", "before_relaxation": {"space_group": "Fd-3m", "origin_choice": 2, "cell": {"a": 7.387}, "sites": [["Hf", "8a", 0.125, 0.125, 0.125], ["V", "16d", 0.5, 0.5, 0.5]]}}, "measured": ["Measured at an unlisted temperature: a = 7.387 Å (Rapp and Benediktsson, Physics Letters A 74, 449, 1979; COD 1538991). The relaxed volume is 6.5% smaller."], "notes_on_the_results": {"notes": ["Relaxed HfV₂: space group Fd-3m, 6 atoms in the primitive cell, 15.71 Å³ per atom, 9.88 g/cm³", "Neighbours: Hf has 12 V at 2.99 Å and 4 Hf at 3.13 Å. V has 6 V at 2.55 Å and 6 Hf at 2.99 Å [icosahedron].", "Formation energy: 0.033 eV per atom, from hcp Hf (space group P6_3/mmc) and bcc V (space group Im-3m).", "Magnetism: no moments. No lower state came from starting with parallel or opposed spins. The first, coarse run had moments, which died in the relaxation.", "Band gap (vdW-DF-cx): none, so it is a metal. The density of states at the Fermi level, averaged over about 0.1 eV, is 2.14 per eV per atom."]}, "run_times": {"this_calculation": ["VASP, vdW-DF-cx single point, 10 runs: from 30 s (6 atoms, 6×6×6 k-mesh, light settings) to 3.8 min (12 atoms, 108 k-points, spin-polarised, light settings) on 16 vCPUs (AMD EPYC), summing to 18 min.", "The learned potential PET-OMat, finite-difference Hessian to precondition DFT's relaxation, 2 runs (6 atoms): 11 s each on 4 vCPUs (AMD EPYC).", "VASP, vdW-DF-cx relaxation, 2 runs (6 atoms, 6×6×6 k-mesh, spin-polarised, 3 steps): 5.0 to 5.4 min each on 16 vCPUs (Intel Xeon).", "VASP, vdW-DF-cx single point with band energies (6 atoms, 8×8×8 k-mesh, bands at 68 k-points): 69 s on 16 vCPUs (AMD EPYC).", "Together these used 7.8 vCPU-hours."]}}